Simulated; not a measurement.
{"formula": "Zr2Ru12P7", "space_group": "P-6", "property": "optical response and colour of a metal", "method": {"name": "r²SCAN", "program": "dft", "known_error": "In our tests on 21 metals, its reflectance near 633 nm missed the measured one by 4 percentage points in the median, but by 19 to 28 in copper, TiN and AuAl₂, and in an earlier test by 38 in VN."}, "notes": ["The spectrum is that of independent particles, without local fields or spin–orbit coupling. The free electrons' damping isn't calculated, but taken as 0.1 eV. The transitions between bands are smeared by 0.1 eV, and their lifetimes, which would smooth peaks and dips, are left out.", "A reflectance is a flat surface's at normal incidence, and the colour is that of its mirror reflection in daylight. They and ε are means over polarisations. The film is free-standing and has that mean ε, and the sunlight is AM1.5G. The sphere is far smaller than the wavelength, and a value for a range is a mean over photon energy.", "The lowest plasmon is taken as the first energy at which ε₁ rises through zero with an ε₂ under 2, or under 5 if that zero is sharp. The strongest peak of energy loss can lie far higher. Over 8 eV ε₁ often grazes zero, so the plasmon can be many eV wide, and another zero could have counted. Its energy hasn't been tested against measurement."], "structure": {"cell": {"a": 9.298, "c": 3.877}, "sites": [["Zr", "1a", 0, 0, 0], ["Zr", "1d", "1/3", "2/3", 0.5], ["Ru", "3j", 0.0987, 0.4045, 0], ["Ru", "3j", 0.3924, 0.2219, 0], ["Ru", "3k", 0.0575, 0.7801, 0.5], ["Ru", "3k", 0.5411, 0.1192, 0.5], ["P", "1e", "2/3", "1/3", 0], ["P", "3j", 0.0899, 0.64, 0], ["P", "3k", 0.2625, 0.0497, 0.5]], "relaxed_in": "r²SCAN", "starting_structure": "a calculated one from the Alexandria database"}, "values": {"unscreened_plasma_energy_of_free_electrons_eV": 1.6, "least_unscreened_plasma_energy_over_polarisations_eV": 0.86, "polarisation_of_plasmon_and_onset": "along c", "lowest_plasmon_eV": 22.88, "interband_onset_eV": null, "reflectance_percent": {"450 nm": 53, "550 nm": 54, "633 nm": 55, "650 nm": 56}, "permittivity_at_633_nm": {"ε1": 11, "ε2": 28}, "interband_ε2": {"0.5 eV": 23, "0.75 eV": 37, "1 eV": 32, "1.25 eV": 29, "1.5 eV": 30, "2 eV": 28, "3 eV": 20, "5 eV": 13}, "colour_CIELAB": {"L*": 79, "a*": 0, "b*": 1, "C*": 1}, "sunlight_absorbed_by_an_opaque_piece_percent": 45, "daylight_through_a_10_nm_film_percent": 16, "width_of_hyperbolic_range_eV": 0.0, "absorption_of_a_small_sphere_in_water_um2_per_um3": {"400 to 700 nm": 9.6, "700 to 1350 nm": 2.9}, "mean_interband_ε2_from_800_to_2500_nm": 31}, "ground_state": {"method": "r²SCAN", "program": "dft", "energy_above_hull_meV_per_atom": 0, "magnetic_order": "none"}, "notes_on_the_results": {"notes": ["The free electrons' plasma energy is 1.60 eV (0.9 across c and 2.5 along c). The plasmon is given for light polarised along c, where the crystal conducts best. That polarisation's ε₁ first rises through zero at 0.33 eV, but with an ε₂ of 22 that is too damped to count as a plasmon. The lowest zero that is sharp, or has little loss, is the plasmon at 22.88 eV.", "Up to 8 eV, the mean ε₂ of the transitions between bands has a local peak of 40 at 0.8 eV. For light polarised along c, the ε₂ of the transitions between bands is already over 1 at 0.3 eV, the lowest energy that is looked at, so no onset is given. A clear window, in which it stays under 1 just above the plasmon, is looked for only where the plasmon lies under 5 eV.", "The absorption of a small sphere of it in water has no strong, clear peak between 0.5 and 5 eV, but rises to 37 μm² per μm³ by 5 eV. The sphere's plasmon needs ε₁ near −3.5 and a small ε₂.", "From 7.05 eV to 7.54 eV, ε₁ is negative for one polarisation and positive for another, and that is the widest of several such stretches. But to count as hyperbolic it has to be larger in size than ε₂ in both, and no such range is 0.05 eV wide. Within that stretch it comes nearest at 7.40 eV, where ε is −1.7 + 6.1i across c and 0.78 + 7.2i along c."]}, "run_times": {"this_property": ["r²SCAN single point with independent-particle optics (21 atoms, 275 k-points, 286 bands, k·p interpolation between the k-points): 68 s on 16 vCPUs (AMD EPYC)."]}}